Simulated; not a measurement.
{"series": "Ir(cyclo[C(CHCH3)CHCHCHCH])(cod)* → Ir(cod)* + cyclo[C(CHCH3)CHCHCHCH]* (cod is 1,5-cyclooctadiene, C8H12), on the clean faces of conductors", "what_changes": "the face", "about": "These values are gathered from the members' own records, and the series may have further members that aren't given here. A pair of members is compared in the methods that have both. The methods disagree on it if two put it in opposite orders, each by more than any stated margin, and it's otherwise too close to tell if one is within that margin. Signs are counted likewise. A percentage is null where the mean size is within the margin. Agreement between methods doesn't show that they're right.", "quantities": [{"quantity": "the reaction's energy, in eV", "methods_and_checks": ["Plane-wave PAW DFT. rev-vdW-DF2 made the structures and vibrations, from starts that learned potentials proposed, and r²SCAN+rVV10, optB88-vdW and RPBE are single points on those structures. optB88-vdW is close kin to rev-vdW-DF2, so their agreement shows little, and RPBE has no dispersion, so it binds large fragments too weakly. A star marks what is adsorbed. Each fragment is alone in its cell on a clean face, where a film that grows is crowded and rough. Energies are electronic, with no zero-point energy unless they say so. Against 9 binding energies of H, O and small molecules on Ru, Rh and Ir, derived from measurements, the mean absolute error was 0.33 eV (29% of the mean size) in rev-vdW-DF2, 0.49 (43%) in r²SCAN+rVV10, 0.33 (29%) in optB88-vdW and 0.29 (25%) in RPBE. In rev-vdW-DF2, all of them were too strong. RPBE's error is mostly that of NH₃ and two alkanes, which it binds too weakly or not at all. In rev-vdW-DF2, 7 differences between them of over 0.2 eV (0.61 on average) were 25% off, and 100% had the right sign. So rev-vdW-DF2 missed our pass mark (0.2 eV and 25%, with differences under 50% off and 85% right in sign). Trends between faces are barely tested. No measured case had a halogen, a precursor or a large ligand, or was on Mo or a compound. In all 26 whole reactions that were checked against tabulated enthalpies (of metal halides, carbonyls and RuO₄), all four methods put the way from the gaseous precursor to the film too far uphill, by a mean 1.6 to 1.9 eV a molecule (47% to 57% of the mean size). Their spread doesn't show this error, and how it's shared among the steps is unknown."], "members": [{"member": "Ir(111)", "note": "Ir(cyclo[C(CHCH3)CHCHCHCH])(cod)* has a ring that lies on the slab, and holds its Ir by only one carbon, so it's well on the way to splitting.", "rev-vdW-DF2": -0.49, "r²SCAN+rVV10": -0.54, "optB88-vdW": -0.5, "RPBE": -0.87}, {"member": "Ir(211)", "note": "Ir(cyclo[C(CHCH3)CHCHCHCH])(cod)* has a ring that lies on the slab, and holds its Ir by only one carbon, so it's well on the way to splitting.", "rev-vdW-DF2": -1.09, "r²SCAN+rVV10": -1.21, "optB88-vdW": -1.1, "RPBE": -1.4}, {"member": "IrAl(110)", "note": "Ir(cyclo[C(CHCH3)CHCHCHCH])(cod)* has a ring that lies on the slab, and holds its Ir by only one carbon, so it's well on the way to splitting.", "rev-vdW-DF2": -0.98, "r²SCAN+rVV10": -1.06, "optB88-vdW": -1.02, "RPBE": -1.51}, {"member": "IrSi(011)", "rev-vdW-DF2": -1.12, "r²SCAN+rVV10": -1.15, "optB88-vdW": -1.12, "RPBE": -1.3}], "agreement": {"margin": 0.05, "all methods but RPBE": {"on_each_member's_sign": {"agree": 4, "disagree": 0}, "on_each_pair's_order": {"agree": 5, "disagree": 0, "too_close_to_tell": 1}}, "all methods": {"on_each_member's_sign": {"agree": 4, "disagree": 0}, "on_each_pair's_order": {"agree": 3, "disagree": 2, "too_close_to_tell": 1}}, "r²SCAN+rVV10 against rev-vdW-DF2": {"on_each_member's_sign": {"agree": 4, "disagree": 0}, "on_each_pair's_order": {"agree": 5, "disagree": 0, "too_close_to_tell": 1}, "mean_difference": -0.07, "mean_absolute_difference_as_percent_of_the_mean_size": 7.6, "mean_absolute_difference_in_changes_between_members_as_percent_of_their_mean_size": 15.0}, "optB88-vdW against rev-vdW-DF2": {"on_each_member's_sign": {"agree": 4, "disagree": 0}, "on_each_pair's_order": {"agree": 5, "disagree": 0, "too_close_to_tell": 1}, "mean_difference": -0.015, "mean_absolute_difference_as_percent_of_the_mean_size": 1.6, "mean_absolute_difference_in_changes_between_members_as_percent_of_their_mean_size": 6.0}, "RPBE against rev-vdW-DF2": {"on_each_member's_sign": {"agree": 4, "disagree": 0}, "on_each_pair's_order": {"agree": 3, "disagree": 2, "too_close_to_tell": 1}, "mean_difference": -0.35, "mean_absolute_difference_as_percent_of_the_mean_size": 38.0, "mean_absolute_difference_in_changes_between_members_as_percent_of_their_mean_size": 56.0}}}, {"quantity": "the barrier, as the rise from the reactants to the highest of them, the top and the products, in eV", "methods_and_checks": ["Plane-wave PAW DFT. rev-vdW-DF2 made the structures and vibrations, from starts that learned potentials proposed, and r²SCAN+rVV10, optB88-vdW and RPBE are single points on those structures. optB88-vdW is close kin to rev-vdW-DF2, so their agreement shows little, and RPBE has no dispersion, so it binds large fragments too weakly. A star marks what is adsorbed. Each fragment is alone in its cell on a clean face, where a film that grows is crowded and rough. Energies are electronic, with no zero-point energy unless they say so. Against 15 barriers of small molecules on Ru, Rh, Ir and NiAl, derived from measurements (three are those of functionals that match molecular beams, one of them RPBE), the mean absolute error was 0.41 eV (46% of the mean size) in rev-vdW-DF2, 0.50 (55%) in r²SCAN+rVV10, 0.35 (39%) in optB88-vdW and 0.16 (18%) in RPBE. On average rev-vdW-DF2 put the 7 from the gas 0.56 eV (77%) too low, the 5 splittings on the surface 0.29 eV (31%) too low and the 3 recombinations 0.28 eV (22%) too high. In rev-vdW-DF2, 29 differences between them of over 0.2 eV (0.87 on average) were 58% off, and 86% had the right sign. So rev-vdW-DF2 missed our pass mark (0.2 eV and 25%, with differences under 50% off and 85% right in sign). RPBE met it. Trends between faces are barely tested. No measured case had a halogen, a precursor or a large ligand, or was on Mo or a silicide. In all 26 whole reactions that were checked against tabulated enthalpies (of metal halides, carbonyls and RuO₄), all four methods put the way from the gaseous precursor to the film too far uphill, by a mean 1.6 to 1.9 eV a molecule (47% to 57% of the mean size). Their spread doesn't show this error, and how it's shared among the steps is unknown."], "members": [{"member": "Ir(111)", "note": "Ir(cyclo[C(CHCH3)CHCHCHCH])(cod)* has a ring that lies on the slab, and holds its Ir by only one carbon, so it's well on the way to splitting.", "rev-vdW-DF2": 0.37, "r²SCAN+rVV10": 0.43, "optB88-vdW": 0.34, "RPBE": 0.27}, {"member": "Ir(211)", "note": "Ir(cyclo[C(CHCH3)CHCHCHCH])(cod)* has a ring that lies on the slab, and holds its Ir by only one carbon, so it's well on the way to splitting.", "rev-vdW-DF2": 0.56, "r²SCAN+rVV10": 0.53, "optB88-vdW": 0.57, "RPBE": 0.63}, {"member": "IrAl(110)", "note": "Ir(cyclo[C(CHCH3)CHCHCHCH])(cod)* has a ring that lies on the slab, and holds its Ir by only one carbon, so it's well on the way to splitting.", "rev-vdW-DF2": 0.13, "r²SCAN+rVV10": 0.1, "optB88-vdW": 0.08, "RPBE": 0.08}, {"member": "IrSi(011)", "note": "In DFT a rough band between a minimum of the reactants and one of the products showed no saddle above both, so the top is the highest minimum on it.", "rev-vdW-DF2": 0.3, "r²SCAN+rVV10": 0.35, "optB88-vdW": 0.24, "RPBE": 0.14}], "agreement": {"margin": 0.05, "all methods but RPBE": {"on_each_member's_sign": {"agree": 4, "disagree": 0}, "on_each_pair's_order": {"agree": 6, "disagree": 0}}, "all methods": {"on_each_member's_sign": {"agree": 4, "disagree": 0}, "on_each_pair's_order": {"agree": 6, "disagree": 0}}, "r²SCAN+rVV10 against rev-vdW-DF2": {"on_each_member's_sign": {"agree": 4, "disagree": 0}, "on_each_pair's_order": {"agree": 6, "disagree": 0}, "mean_difference": 0.0125, "mean_absolute_difference_as_percent_of_the_mean_size": 12.5, "mean_absolute_difference_in_changes_between_members_as_percent_of_their_mean_size": 25.7}, "optB88-vdW against rev-vdW-DF2": {"on_each_member's_sign": {"agree": 4, "disagree": 0}, "on_each_pair's_order": {"agree": 6, "disagree": 0}, "mean_difference": -0.0325, "mean_absolute_difference_as_percent_of_the_mean_size": 11.0, "mean_absolute_difference_in_changes_between_members_as_percent_of_their_mean_size": 16.9}, "RPBE against rev-vdW-DF2": {"on_each_member's_sign": {"agree": 4, "disagree": 0}, "on_each_pair's_order": {"agree": 6, "disagree": 0}, "mean_difference": -0.06, "mean_absolute_difference_as_percent_of_the_mean_size": 27.9, "mean_absolute_difference_in_changes_between_members_as_percent_of_their_mean_size": 54.4}}}]}